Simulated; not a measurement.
{"formula": "BiOCl", "space_group": "P4/nmm", "property": "relaxed structure and ground state", "method": {"name": "RPBE", "program": "dft", "in_general": "The crystal is relaxed with density functional theory in a plane-wave PAW code, using RPBE, a GGA functional, with spin. DFT starts from a learned potential's guess (PET-MAD or PET-OMat) where that lies near the starting structure, and from the starting structure too where the guess goes far. A few collinear magnetic orders are tried wherever a moment survives, and the relaxation keeps the starting symmetry unless such an order lowers it. All this is at 0 K, for perfectly ordered crystals, without zero-point energy, spin–orbit coupling, a Hubbard U or long-range dispersion forces.", "caveats": ["Spin–orbit coupling, which is left out, may narrow this gap. In our tests on 266 insulators with bismuth, pooled over methods from PBE and r²SCAN to hybrids and G₀W₀, it took 0.45 eV off the gap in the median, and up to 1.7."]}, "caution": "Some of these results are doubtful; see the notes after them.", "values": {"volume_Å3_per_atom": 24.61, "density_g_per_cm3": 5.86, "formation_energy_eV_per_atom": -1.137, "band_gap_eV": 2.75, "least_direct_gap_eV": 3.29, "magnetic_order": "none"}, "structure": {"origin_choice": 2, "cell": {"a": 3.936, "c": 9.53}, "sites": [["Bi", "2c", 0.25, 0.25, 0.1349], ["O", "2a", 0.75, 0.25, 0], ["Cl", "2c", 0.25, 0.25, 0.7131]], "relaxed_in": "RPBE", "starting_structure": "a measured one from the Crystallography Open Database", "before_relaxation": {"space_group": "P4/nmm", "origin_choice": 2, "cell": {"a": 3.886, "c": 7.349}, "sites": [["Bi", "2c", 0.25, 0.25, 0.171], ["O", "2a", 0.75, 0.25, 0], ["Cl", "2c", 0.25, 0.25, 0.6472]]}}, "measured": ["Measured at an unlisted temperature: a = 3.886 Å and c = 7.349 Å (Biswas et al., Crystal Growth & Design, 2013; COD 4509949). The relaxed volume is 33.0% larger. In the measured cell, the relaxed fractional coordinates put every atom within 0.49 Å of its measured place."], "notes_on_the_results": {"notes": ["Relaxed BiOCl: space group P4/nmm, 6 atoms in the primitive cell, 24.61 Å³ per atom, 5.86 g/cm³", "Neighbours: Bi has 4 O at 2.35 Å and 4 Cl at 3.14 Å. O has 4 Bi at 2.35 Å. Cl has 4 Bi at 3.14 Å. The shortest Bi–Bi distance is 3.79 Å.", "The strongest bonds, judged by their lengths, form layers, and the shortest contact between those is Cl–Cl at 4.92 Å.", "DFT ends in this structure from a learned potential's guess, which lay near the starting structure.", "Formation energy: −1.137 eV per atom, from rhombohedral Bi (space group R-3m), O₂ molecules and Cl₂ molecules.", "Magnetism: no moments survive from a start with parallel spins.", "Band gap (RPBE): 2.75 eV, indirect, from a point near k = (0.4, 0, 0.46) to Z. The least direct gap is 3.29 eV, at Γ. Spin–orbit coupling, which is left out, may narrow this gap. In our tests on 266 insulators with bismuth, pooled over methods from PBE and r²SCAN to hybrids and G₀W₀, it took 0.45 eV off the gap in the median, and up to 1.7. Here k is in the reciprocal axes of the conventional cell."], "on_the_method": {"caveats": ["Its layers, chains or molecules are all but unbound in this functional, so its volume probably depends on where the relaxation stopped."]}}, "run_times": {"this_calculation": ["RPBE single point (6 atoms, 72 k-points, spin-polarised): 5 s on 4 vCPUs (Intel Xeon).", "RPBE relaxation, 3 runs (6 atoms): from 3 s (64 k-points, 2 steps) to 40 s (72 k-points, 20 steps) on 4 vCPUs, summing to 47 s.", "RPBE single point with band energies, 3 runs (6 atoms, 64 k-points): from 2 s (bands at 20 k-points) to 5 s (bands at 63 k-points) on 4 vCPUs, summing to 9 s.", "Together these used 4.1 vCPU-minutes."]}}